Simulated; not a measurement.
{"formula": "Ru2Ge3", "space_group": "Pbcn", "property": "point defect", "of": {"defect": "interstitial H"}, "method": {"name": "HSE06 supercell at one k-point, with the atoms relaxed from where r²SCAN left them after a search in PBEsol, and corrected for its size, with r²SCAN's changes of energy in a larger supercell of 160 atoms", "program": "VASP 6.6.1, with our DFT code for the band gap and the permittivities, and pydefect 0.10.1 for the correction", "known_error": "Hydrogen's levels were 0.09 eV from measured ones on average in eight semiconductors; those tests had no larger supercell and no relaxation in the hybrid."}, "notes": ["Charges from +1 to −1 were calculated, in a supercell of 80 atoms whose images lie 10.9 Å apart. There, at one mean-value k-point, away from Γ, VASP relaxed 42 defect structures with PBEsol, and then, with r²SCAN, the best at each charge that the defect held. A relaxation stops, often at its first step in the second functional, once it is predicted to gain under 4 meV more in the first or 8 meV in the second, and that gain is counted. One that runs out of steps may have up to 50 meV left. The size correction (after Kumagai and Oba) uses a static permittivity of 57 to 106 by axis, from our DFT code's perturbation theory with r²SCAN. That functional gives this crystal a direct gap of only 0.53 eV, so the permittivity is a rough one, from a coarse k-mesh that avoids the points of high symmetry.", "This method can miss carriers that trap themselves on low-spin Co in its oxides, so it may miss one on Ru here, and a shallow level may in truth be deep.", "Only its likeliest places were calculated, so a lower one may have been missed. Only the nearest neighbours are listed, so longer bonds may be left out.", "A shallow level's depth isn't the hybrid's own, since the model takes its mass and permittivity from the study in r²SCAN.", "The remaining notes are on the crystal's structure and ground state.", "In an intermetallic compound, boride, carbide or silicide of a transition metal, the gap in r²SCAN can be too wide as well as too narrow."], "caution": "Some of these results are doubtful; see the notes after them.", "structure": {"cell": {"a": 11.462, "b": 9.248, "c": 5.726}, "sites": [["Ru", "4c", 0, 0.0434, 0.25], ["Ru", "4c", 0, 0.5741, 0.25], ["Ru", "8d", 0.2462, 0.1877, 0.2414], ["Ge", "8d", 0.074, 0.2158, 0.9591], ["Ge", "8d", 0.1344, 0.3989, 0.4025], ["Ge", "8d", 0.1749, 0.0666, 0.5878]], "relaxed_in": "r²SCAN", "starting_structure": "a calculated one from the Materials Project"}, "values": {"host_band_gap_eV": 0.87, "stable_charges": [1, 0], "transition_levels": [{"charges": "+1/0", "above_valence_band_eV": 0.87, "below_conduction_band_eV": 0.0, "kind": "shallow donor"}]}, "ground_state": {"method": "r²SCAN", "program": "our DFT code", "energy_above_hull_meV_per_atom": 0, "magnetic_order": "none"}, "notes_on_the_results": {"notes": ["VASP then relaxed the perfect cell and three of the defect's structures in HSE06, on the same lattice. The perfect cell's atoms moved by up to 0.01 Å, which gained 0.01 eV, and the defect's structures were given the same moves beforehand. The valence-band top is the perfect cell's highest level, moved by r²SCAN's step from its k-point to the true top, and the gap of 0.9 eV is HSE06's by our DFT code.", "With r²SCAN, VASP also relaxed the states that are stable or nearly so in a larger supercell, of 160 atoms whose images lie 14.7 Å apart, and corrected them likewise. That changed their energies by 0.00 eV at +1. HSE06 wasn't run in that cell, and its energies at those charges are given the same changes.", "As the Fermi level rises through the gap, the defect's charge goes from +1 to 0. (+1/0) is shallow: no deeper state of its electron was found, and a hydrogen-like model with a calculated band mass of 2 free-electron masses binds it by under 0.01 eV. No negative state was found to be stable in the gap (though the crossing (+1/−1) lies only 0.37 eV inside the conduction band).", "Counting from the valence-band top, the study from r²SCAN's energies, in the same gap, has (+1/0) shallow, under 0.01 eV from the conduction-band bottom by a hydrogen-like model.", "At a charge of +1, it has 2 Ru at 1.77 Å and 1 Ge at 2.12 Å.", "At a charge of −1 it can rearrange, but the best such structure that was found misses being stable by 0.75 eV where it comes nearest: it has 2 Ru at 1.70 to 1.82 Å and 1 Ge at 1.87 Å.", "In HSE06 some of the charge is in a band at a charge of 0, so that state is left out.", "The defect's own relaxation in HSE06 gained 0.01 eV at +1 and 0.37 eV at −1.", "From H₂ gas at 1000 K and 1 bar, whatever else that would form, H⁺ costs 0.89 eV with the Fermi level at the valence-band top.", "These further numbers aren't settled. A state at a charge of 0 isn't counted, since some of the charge is in a band. If it is counted, then by HSE06's own states, at +1, 0 and −1, (+1/0) lies 0.11 eV inside the conduction band. The energy of so spread an electron depends on the cell. At its one k-point, the perfect crystal's lowest empty level lies 0.28 eV above the conduction-band bottom, and the electron gains up to 0.11 eV by exchange with itself."]}, "run_times": {"this_property": ["Our DFT code, r²SCAN single point (40 atoms, 16 k-points): 32 s on 4 vCPUs (AMD EPYC).", "Our DFT code, HSE06 single point with band energies (40 atoms, 16 k-points, bands at 4 k-points): 6.2 min on 32 vCPUs (AMD EPYC).", "Our DFT code, r²SCAN single point with band energies (40 atoms, 32 k-points, bands at 4 k-points): 18 s on 16 vCPUs (AMD EPYC).", "Our DFT code, r²SCAN DFPT permittivity and Born charges with their ground state (40 atoms, 16 k-points): 25 min on 16 vCPUs (AMD EPYC).", "Our DFT code, r²SCAN DFPT Γ-point phonons with their ground state (40 atoms, 16 k-points): 6.5 h on 16 vCPUs (AMD EPYC).", "pydefect, finite-size charge corrections, 45 runs: 2 to 4 s each on 4 vCPUs, summing to 1.8 min.", "Its runs, timed or not, include those on the perfect crystal, and the semilocal search for the defect's structures."]}}